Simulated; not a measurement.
{"formula": "Sc8Au2C3N3", "space_group": "P-3m1", "property": "electric field gradients and quadrupole couplings", "method": {"name": "r²SCAN", "program": "dft", "known_error": "These runs use's own PAW data, which differ from the ground state's."}, "notes": ["The gradients are for atoms at rest. Vzz is the tensor's principal value of largest size. A coupling is the size of eQVzz/h, for the isotope's tabulated quadrupole moment Q (Stone, IAEA, INDC(NDS)-0833, 2021). A site's number counts its element's sites in the structure's order.", "Spin–orbit coupling is left out, which can move the gradients at and beside Au. In our tests it moved some heavy elements' by next to nothing, and Bi's in Bi₂Se₃ by over half."], "caution": "Some of these results are doubtful; see the notes after them.", "values": {"sites": {"Sc1": {"Vzz_1e21_V_per_m2": 3.9, "asymmetry": 0.0, "isotope": "45Sc", "quadrupole_coupling_size_MHz": 20.8, "highest_NQR_line_MHz": 4.45}, "Sc2": {"Vzz_1e21_V_per_m2": 0.79, "asymmetry": 0.0, "isotope": "45Sc", "quadrupole_coupling_size_MHz": 4.23, "highest_NQR_line_MHz": 0.906}, "Sc3": {"Vzz_1e21_V_per_m2": -1.29, "asymmetry": 0.0, "isotope": "45Sc", "quadrupole_coupling_size_MHz": 6.88, "highest_NQR_line_MHz": 1.48}, "Sc4": {"Vzz_1e21_V_per_m2": 0.44, "asymmetry": 0.0, "isotope": "45Sc", "quadrupole_coupling_size_MHz": 2.35, "highest_NQR_line_MHz": 0.503}, "Au": {"Vzz_1e21_V_per_m2": 17.0, "asymmetry": 0.0, "Vzz_axis": "along c", "isotope": "197Au", "quadrupole_coupling_size_MHz": 225, "highest_NQR_line_MHz": 113}, "C1": {"Vzz_1e21_V_per_m2": -1.25, "asymmetry": 0.0}, "C2": {"Vzz_1e21_V_per_m2": 0.7, "asymmetry": 0.0}, "N1": {"Vzz_1e21_V_per_m2": 0.22, "asymmetry": 0.0, "isotope": "14N", "quadrupole_coupling_size_MHz": 0.109, "highest_NQR_line_MHz": 0.081}, "N2": {"Vzz_1e21_V_per_m2": 0.05, "asymmetry": 0.0, "isotope": "14N", "quadrupole_coupling_size_MHz": 0.022, "highest_NQR_line_MHz": 0.017}}}, "structure": {"cell": {"a": 3.285, "c": 24.284}, "sites": [["Sc", "2c", 0, 0, 0.161], ["Sc", "2c", 0, 0, 0.3466], ["Sc", "2d", "1/3", "2/3", 0.0553], ["Sc", "2d", "1/3", "2/3", 0.449], ["Au", "2d", "1/3", "2/3", 0.2584], ["C", "1a", 0, 0, 0], ["C", "2d", "1/3", "2/3", 0.8825], ["N", "1b", 0, 0, 0.5], ["N", "2d", "1/3", "2/3", 0.6082]], "relaxed_in": "r²SCAN", "starting_structure": "a calculated one from the Open Quantum Materials Database"}, "ground_state": {"method": "r²SCAN", "program": "dft", "energy_above_hull_meV_per_atom": 114, "magnetic_order": "none"}, "notes_on_the_results": {"notes": ["At Au, a coarser mesh of k-points changes the gradient by 7%.", "By Löwdin's projections in the DFT code, Au's d orbitals hold 9.70 electrons, and dxy + dx²−y² − (dxz + dyz)/2 − dz² is +0.05, with z along the axis of Vzz. These counts move charge from anions to cations, so they compare only between sites with like neighbours, and to about 0.03 electron. A positive imbalance makes Vzz more positive, but uneven p orbitals, which aren't counted, often outweigh it.", "The gradient at Au is less sure than the known error says. Those of linear gold(I) were 11 to 38% too small, and those of square-planar gold(III) up to 1.9 mm/s off, most of all where the measured one is near zero.", "At Sc1, Sc2, Sc3, Sc4, C1, C2, N1 and N2, a coarser mesh of k-points may change the gradient by up to a quarter, or by 0.04 × 10²¹ V/m² where it is small."]}, "run_times": {"this_property": ["r²SCAN single point with electric field gradients (16 atoms, 882 k-points): 1.8 min on 4 vCPUs (Intel Xeon).", "r²SCAN single point with electric field gradients on a coarser k-mesh as a check (16 atoms, 450 k-points): 30 s on 4 vCPUs (Intel Xeon).", "r²SCAN single point (16 atoms, 512 k-points): 9 s on 16 vCPUs (AMD EPYC).", "Together these used 12 vCPU-minutes."]}}